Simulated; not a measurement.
{"formula": "RhPdAgSn", "space_group": "F-43m", "property": "Mössbauer parameters", "of": {"nucleus": "119Sn"}, "method": {"name": "r²SCAN", "program": "dft", "known_error": "In our tests its isomer shifts missed 27 measured ones by 0.12 mm/s on average, and its splittings were typically a quarter off, and too large for tin(II)."}, "notes": ["The parameters are for atoms at rest. Velocities are for the γ ray of 23.87 keV.", "The isomer shift is against CaSnO₃ or SnO₂, from the density at the nucleus by a straight line that is fitted to the measured shifts of 27 sites. How well it ranks similar crystals hasn't been tested.", "The values leave out spin–orbit coupling."], "structure": {"cell": {"a": 6.385}, "sites": [["Rh", "4a", 0, 0, 0], ["Pd", "4b", 0.5, 0.5, 0.5], ["Ag", "4c", 0.25, 0.25, 0.25], ["Sn", "4d", 0.75, 0.75, 0.75]], "relaxed_in": "r²SCAN", "starting_structure": "a calculated one from the Alexandria database"}, "values": {"sites": {"Sn": {"isomer_shift_mm_per_s": 1.43, "quadrupole_splitting_mm_per_s": 0}}}, "ground_state": {"method": "r²SCAN", "program": "dft", "energy_above_hull_meV_per_atom": 45, "magnetic_order": "none"}, "notes_on_the_results": {"notes": ["By Löwdin's projections, Sn's valence shell holds 1.36 s and 2.80 p electrons. These counts move charge from anions to cations, so they compare only between sites with like neighbours, and to about 0.03 electron. In a few test crystals an s electron was worth about +3.6 mm/s of shift, and a p electron −0.4."]}, "run_times": {"this_property": ["r²SCAN single point with electric field gradients, 2 runs (4 atoms): 16 s (18×18×18 k-mesh) and 41 s (25×25×25 k-mesh) on 4 vCPUs (AMD EPYC).", "r²SCAN single point (4 atoms, 15×15×15 k-mesh): 20 s on 4 vCPUs (AMD EPYC).", "Together these used 5.1 vCPU-minutes."]}}